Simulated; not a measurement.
{"formula": "U2Cu4As5", "space_group": "I4/mmm", "property": "relaxed structure and formation energy", "method": {"name": "r²SCAN", "program": "dft", "known_error": "On compounds of Pa to Cm in our tests, with or without rVV10, it missed over 50 measured formation enthalpies by 0.07 to 0.08 eV per atom and 147 volumes by 2.2% on average."}, "notes": ["A learned potential took the relaxation's first steps, and DFT finished it. No distortion of lower symmetry was looked for, except any that an order of spins or orbitals brings, so the crystal may be unstable against one.", "The values with spin–orbit coupling rest on a further run, with no atom moved and the spins started along c. All the others leave it out. With Pa to Cm we haven't tested the coupling's effect on the formation energy against measurement, and it can differ much between functionals and between programs.", "The hull is built from a list of measured and predicted phases of these elements, in the same method. Most of those were relaxed by a learned potential and then loosely by DFT, which in a few left the potential's cell as it was.", "In our tests the cohesive energies of 22 transition metals missed by 0.4 eV per atom on average, and a compound carries its elements' errors in proportion.", "In our tests the cohesive energies of Th to Cm missed by up to 1 eV per atom.", "The states at the Fermi level are averaged over about 0.1 eV.", "A label such as As1 counts that element's sites, in the structure's order.", "Our list of phases has no other structure of this formula, so none was compared.", "A partly filled 5f shell has several states in r²SCAN, and a calculation can end in one that is up to 0.1 eV per atom above the lowest, with another gap and another ranking of the magnetic orders. In our tests, r²SCAN's volumes for metals with moments on uranium ran from 4% too small to 7% too large.", "The moments on uranium are the spins alone, without the orbital moment, which opposes the spin and is usually as large or larger. The real moments on uranium, and their order, may be quite different, and in many such metals they vanish.", "Uranium has no stable isotope, so this crystal is radioactive.", "DFT can miss strong correlation in the 5f bands of uranium, so the real states at the Fermi level may be quite different.", "r²SCAN can give a metal moments that are too large, or that the real one lacks, and can choose the wrong order."], "caution": "Some of these results are doubtful; see the notes after them.", "values": {"formation_energy_eV_per_atom": -0.511, "energy_above_hull_meV_per_atom": 3, "cohesive_energy_eV_per_atom": 4.23, "band_gap_eV": 0.0, "states_at_fermi_level_per_eV_per_atom": 0.48, "unenhanced_sommerfeld_coefficient_mJ_per_K2_per_mol_of_atoms": 1.13, "density_g_per_cm3": 9.32, "volume_Å3_per_atom": 17.89, "magnetic_order": "antiferromagnetic", "kind_of_order_is_decided_in_this_method": false, "net_moment_μB_per_formula_unit": 0.0, "formation_energy_with_spin_orbit_eV_per_atom": -0.509, "band_gap_with_spin_orbit_eV": 0.0, "states_at_fermi_level_with_spin_orbit_per_eV_per_atom": 0.55, "dimensions_of_bonding": 3, "is_polar": false, "nearest_neighbours_Å": {"Cu–As": 2.43, "As–As": 2.83, "U–As": 2.99}, "neighbours": {"U": "8 As (4 at 2.99 and 4 at 3.03 Å) and 4 Cu at 3.19 Å [1 more As at 3.86 Å]", "Cu": "4 As (2 at 2.43 and 2 at 2.52 Å), 5 Cu (1 at 2.75 and 4 at 2.83 Å) and 2 U at 3.19 Å [CuAs₄ tetrahedron]", "As1": "8 Cu at 2.43 Å", "As2": "4 As at 2.83 Å and 4 U at 3.03 Å", "As3": "4 Cu at 2.52 Å and 4 U at 2.99 Å"}, "lowest_mixture_of_other_formulas": [{"formula": "UCuAs2", "space_group": "P4/nmm", "share_of_atoms": 0.727, "formation_energy_eV_per_atom": -0.706, "structure_is_from": "the Materials Project"}, {"formula": "Cu", "share_of_atoms": 0.173}, {"formula": "CuAs10", "space_group": "P-1", "share_of_atoms": 0.1, "formation_energy_eV_per_atom": -0.011, "structure_is_by_analogy": true}], "energy_above_that_mixture_meV_per_atom": 3}, "structure": {"cell": {"a": 4.003, "c": 24.561}, "sites": [["U", "4e", 0, 0, 0.1572], ["Cu", "8g", 0, 0.5, 0.056], ["As", "2a", 0, 0, 0], ["As", "4d", 0, 0.5, 0.25], ["As", "4e", 0, 0, 0.3817]], "relaxed_in": "r²SCAN", "before_relaxation": {"source": "a calculated one from the Materials Project", "space_group": "I4/mmm", "cell": {"a": 3.992, "c": 24.305}, "sites": [["U", "4e", 0, 0, 0.1579], ["Cu", "8g", 0, 0.5, 0.058], ["As", "2a", 0, 0, 0], ["As", "4d", 0, 0.5, 0.25], ["As", "4e", 0, 0, 0.3758]]}}, "notes_on_the_results": {"notes": ["Through its 8 As, U shares faces with 4 U, edges with 4 U and 4 Cu, and corners with 4 U and 8 Cu. Through its 4 As, Cu shares edges with 2 U and 5 Cu, and corners with 4 U and 10 Cu (Cu–As–Cu 105 to 180°).", "The formation energy is relative to α-U, fcc Cu and black As (not its usual form).", "The relaxed crystal is itself among the listed phases, one from the Materials Project, and the Materials Project or the COD lists a sample in its space group.", "The magnetic order is undecided, since the lowest states are too close to rank with confidence.", "The pattern of the opposed spins is in doubt, since the order that was lowest in rougher runs seems to lack a change of structure by which the ground state gained.", "A distortion to a lower symmetry strains the crystal by up to 0.5%, which is averaged out in the structure that is given."]}, "run_times": {"relaxation_and_ground_state": ["r²SCAN single point, 5 runs (11 atoms): from 31 s (256 k-points, light settings) to 3.0 min (392 k-points, spin-polarised, light settings) on 4 vCPUs (AMD EPYC), summing to 8.5 min.", "r²SCAN single point, 17 runs (spin-polarised): from 44 s (22 atoms, 128 k-points, light settings) to 63 min (44 atoms, 144 k-points, light settings) on 16 vCPUs (AMD EPYC), summing to 1.7 h.", "r²SCAN relaxation, 5 runs (spin-polarised): from 2.8 min (11 atoms, 200 k-points, 8 steps) to 7.8 min (22 atoms, 100 k-points, 5 steps) on 16 vCPUs (AMD EPYC), summing to 25 min.", "r²SCAN single point with band energies (11 atoms, 495 k-points, bands at 186 k-points, spin-polarised): 2.7 min on 16 vCPUs (AMD EPYC).", "r²SCAN single point with density of states (11 atoms, 135 k-points, 1,080-point k-mesh for the density of states, spin-polarised): 85 s on 16 vCPUs (AMD EPYC).", "r²SCAN+SOC single point with density of states (11 atoms, 135 k-points, 1,080-point k-mesh for the density of states): 8.1 min on 16 vCPUs (AMD EPYC).", "Together these used 38 vCPU-hours."]}}